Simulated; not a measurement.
{"formula": "FrNpF6", "space_group": "R-3", "property": "magnetic ground state among collinear orders", "method": {"name": "r²SCAN", "program": "dft", "known_error": "On compounds of Ce, Yb and the actinides in our tests, it told rightly whether a magnet has a net moment or is an antiferromagnet in 29 of 41, and gave moments to 30 of 43 that have no magnetic order."}, "notes": ["The moments are spins alone, and a site's is that within a sphere whose radius is about 0.4 of its atom's shortest bond.", "Nearly all the compounds of Fr from which the hull is built are copies of like elements' compounds, so a missing competing phase is likelier than usual.", "A partly filled 5f shell has several states in r²SCAN, and a calculation can end in one that is up to 0.1 eV per atom above the lowest, with another gap and another ranking of the magnetic orders.", "The moments on neptunium are the spins alone, without the orbital moment, which opposes the spin and is usually as large or larger. The real moments on neptunium, and their order, may be quite different, or they may vanish.", "r²SCAN puts the filled 5f levels of neptunium too high and the empty ones too low, so the real gap may be much wider than r²SCAN's, as it was by 1.5 to 2 eV in our tests of three dioxides."], "caution": "Some of these results are doubtful; see the notes after them.", "structure": {"cell": {"a": 8.112, "c": 8.452}, "sites": [["Fr", "3a", 0, 0, 0], ["Np", "3b", 0, 0, 0.5], ["F", "18f", 0.045, 0.2205, 0.6498]], "relaxed_in": "r²SCAN", "starting_structure": "a guess, made by putting other elements into another crystal's structure, with its cell estimated from like compounds, by learned potentials and a fit to DFT's volumes"}, "values": {"magnetic_order": "ferromagnetic", "kind_of_order_is_decided_in_this_method": false, "net_moment_μB_per_formula_unit": 2.0, "magnetisation_T": 0.15, "site_moments_μB": {"Np": 1.78}, "list_of_orders": [{"order": "spins opposed in 2/3 of the Np–Np pairs at 5.47 Å", "energy_meV_per_magnetic_atom": -320}, {"order": "spins opposed in 1/3 of the Np–Np pairs at 5.47 Å", "energy_meV_per_magnetic_atom": -319}, {"order": "spins opposed in half of the Np–Np pairs at 5.47 Å", "energy_meV_per_magnetic_atom": -1.6}, {"order": "parallel spins", "energy_meV_per_magnetic_atom": 0}, {"order": "spins opposed in all of the Np–Np pairs at 5.47 Å", "energy_meV_per_magnetic_atom": 1.2}]}, "ground_state": {"method": "r²SCAN", "program": "dft", "energy_above_hull_meV_per_atom": 0}, "notes_on_the_results": {"notes": ["By their coarse meshes of k-points, the list's energies can be several meV off.", "The magnetic order is undecided, since the states that were compared may fill their orbitals differently. The values are for the one that ends lowest.", "This is the lowest state found from six collinear starts. The list's distances and energies, per Np, are from rougher runs with fewer k-points, on the structure relaxed from parallel spins. With the two compared states relaxed and with the full k-points, the best other state (spins opposed in 1/3 of the pairs at 5.47 Å) lies 29 meV per Np higher. The list leaves out the state without moments, which lies at +333. In the list, the states at −1.6 and +1.2 are metals.", "The rougher runs and the final ones disagree by far more than their k-points explain, so they probably reached different fillings of the orbitals. So the differences from parallel spins in the list aren't couplings of the spins, and the order is in doubt.", "Its bands and formation energy have no values with spin–orbit coupling, since the further runs for that didn't find the crystal's gap again, even without the coupling.", "The sizes of their spin moments in μB with the coupling, and in brackets without it, are: Np 1.60 (1.80), net 1.81 (2.00) per formula unit."]}}